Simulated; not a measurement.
{"formula": "Ba3Pb2MgO6", "space_group": "P-3m1", "property": "spin–orbit splittings at the band edges", "method": {"name": "r²SCAN with spin–orbit coupling", "program": "dft", "known_error": "In our tests on 11 semiconductors with no atom heavier than tellurium, r²SCAN's split-off energies were typically 5% under the measured ones (in Carrier and Wei, arXiv:cond-mat/0403409), while its gaps are usually too narrow, and its spin splittings have had only one test against measurement (Sakano et al., arXiv:1205.3005)."}, "notes": ["The bands, and so the gap, were made self-consistent with spin–orbit coupling, with no atom moved.", "The crystal has an inversion, which with time reversal keeps every level twofold, so no band's spins are split.", "The remaining notes are on the crystal's structure and ground state.", "The gap in r²SCAN is typically 20 to 30% too narrow, by our tests."], "structure": {"cell": {"a": 6.021, "c": 6.961}, "sites": [["Ba", "1a", 0, 0, 0], ["Ba", "2d", "1/3", "2/3", 0.3826], ["Pb", "2d", "1/3", "2/3", 0.8596], ["Mg", "1b", 0, 0, 0.5], ["O", "6i", 0.1642, 0.8358, 0.6852]], "relaxed_in": "r²SCAN", "starting_structure": "a calculated one from the Alexandria database"}, "values": {"r²SCAN_gap_without_the_coupling_eV": 2.4, "r²SCAN_gap_with_the_coupling_eV": 2.35, "valence_top_at": "Γ", "conduction_bottom_at": "A", "valence_spin_splitting_meV": 0, "valence_spin_splitting_coefficient_α_eV_Å": 0, "conduction_spin_splitting_meV": 0, "conduction_spin_splitting_coefficient_α_eV_Å": 0}, "ground_state": {"method": "r²SCAN", "program": "dft", "energy_above_hull_meV_per_atom": 57, "magnetic_order": "none"}, "notes_on_the_results": {"notes": ["Without the coupling, neither edge is a threefold level that lies clear of the other bands, so no split-off energy is given."]}, "run_times": {"this_property": ["r²SCAN+SOC single point with band energies (12 atoms, 4×4×4 k-mesh, with a search for the band edges over many further k-points): 13 s on 16 vCPUs (Intel Xeon)."]}}